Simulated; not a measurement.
{"formula": "C16H16N4O", "space_group": "P-1", "property": "refractive index and optical absorption", "method": {"name": "r²SCAN+rVV10 by independent particles, moved to HSE06's gap, without excitons, local fields, phonons or spin–orbit coupling", "program": "dft", "known_error": "In our tests on three crystals of molecules or rare-gas atoms the refractive index was 6 to 9% too high, partly because their relaxed cells are denser than the measured ones."}, "notes": ["Local fields, which are strong in a molecule or a molecular ion, would lower the index most along its bonds, and can halve the birefringence, though they hardly changed a carbonate's.", "The onsets rest on HSE06's gap, which is too narrow in such crystals, and leave out excitons, which lower a real edge and so take back much of that error, or reverse it. In our two tests, that gap lay 0.3 and 0.4 eV above the measured edge of absorption.", "The remaining notes are on the crystal's structure and ground state.", "In a crystal of molecules, the gap in r²SCAN+rVV10 was typically 35 to 45% narrower than by G₀W₀ in our tests."], "structure": {"cell": {"a": 7.341, "b": 7.047, "c": 13.441, "alpha": 80.68, "beta": 81.97, "gamma": 86.29}, "sites": [["C", "2i", 0.0515, 0.2287, 0.0128], ["C", "2i", 0.0758, 0.2927, 0.6673], ["C", "2i", 0.1223, 0.7193, 0.0156], ["C", "2i", 0.14, 0.3823, 0.7399], ["C", "2i", 0.1327, 0.3544, 0.5649], ["C", "2i", 0.1814, 0.2556, 0.9216], ["C", "2i", 0.1994, 0.0938, 0.3258], ["C", "2i", 0.239, 0.0901, 0.1315], ["C", "2i", 0.2444, 0.5695, 0.1771], ["C", "2i", 0.2658, 0.5274, 0.7108], ["C", "2i", 0.2562, 0.5009, 0.535], ["C", "2i", 0.2858, 0.0471, 0.2329], ["C", "2i", 0.3085, 0.0098, 0.401], ["C", "2i", 0.3019, 0.7196, 0.9502], ["C", "2i", 0.3242, 0.5855, 0.6081], ["C", "2i", 0.4587, 0.9153, 0.3527], ["H", "2i", -0.0173, 0.1758, 0.691], ["H", "2i", 0.0713, 0.1774, 0.3358], ["H", "2i", 0.0795, 0.2878, 0.5084], ["H", "2i", 0.2111, 0.4198, 0.2032], ["H", "2i", 0.2548, 0.6412, 0.2419], ["H", "2i", 0.2823, 0.0157, 0.4815], ["H", "2i", 0.3142, 0.5953, 0.7682], ["H", "2i", 0.2853, 0.8027, 0.8761], ["H", "2i", 0.299, 0.5502, 0.455], ["H", "2i", 0.3436, 0.0499, 0.0714], ["H", "2i", 0.3505, 0.5726, 0.9403], ["H", "2i", 0.3763, 0.5777, 0.1287], ["H", "2i", 0.4213, 0.6993, 0.5857], ["H", "2i", 0.4074, 0.7824, 0.9829], ["H", "2i", 0.4271, 0.1674, 0.6171], ["H", "2i", 0.4694, 0.1225, 0.8021], ["O", "2i", 0.3529, 0.2281, 0.9066], ["N", "2i", 0.0772, 0.3271, 0.8442], ["N", "2i", 0.0831, 0.1741, 0.1121], ["N", "2i", 0.1075, 0.6669, 0.1171], ["N", "2i", 0.4444, 0.9402, 0.2519]], "relaxed_in": "r²SCAN+rVV10", "starting_structure": "a measured one from the Crystallography Open Database"}, "values": {"refractive_index_at_long_wavelengths": 1.85, "electronic_permittivity": 3.45, "refractive_index_at_589_nm": 1.95, "refractive_index_at_589_nm_by_polarisation": {"at 9° from b": 1.65, "at 32° from a": 1.85, "at 30° from c": 2.35}, "birefringence_at_long_wavelengths": 0.505, "birefringence_at_589_nm": 0.706, "abbe_number": 8.5, "onset_of_direct_absorption_at_1_per_μm_eV": 3.17, "onset_above_band_gap_eV": 0.11, "onset_of_direct_absorption_at_10_per_μm_eV": 3.23, "direct_absorption_at_589_nm_per_μm": 0, "efficiency_of_an_ideal_solar_cell_0.5_μm_thick_by_direct_absorption_percent": 2.9}, "ground_state": {"method": "r²SCAN+rVV10", "program": "dft", "energy_above_hull_meV_per_atom": 218, "magnetic_order": "none"}, "notes_on_the_results": {"notes": ["Every transition is moved up by 0.72 eV, which makes the least direct gap 3.17 eV, as in HSE06. The band gap in HSE06 is 3.06 eV, and without phonons nothing is absorbed between the two.", "The transition across r²SCAN+rVV10's least direct gap, at Γ, is forbidden or nearly so: its Kane energy 2|p|²/m is under 0.01 eV. The first transition at that point whose mean Kane energy is 1 eV or more lies 0.10 eV higher. But absorption is strong just above that gap, so the transition across the least direct gap doesn't describe the edge.", "Some polarisation reaches 1 per μm at 3.17 eV, and at 4.50 eV all of them do, a spread of 1.33 eV. The first polarisation lies at 37° from c and the last at 10° from b, 76° apart.", "Up to 10 eV, the mean ε₂, smoothed by 0.1 eV, has 5 peaks, of which the lowest in energy and the most prominent are 5.4 at 3.4 eV, 3.1 at 4.8 eV, 2.6 at 6.0 eV and 1.9 at 7.4 eV.", "The mean indices, the absorption, its onsets and the efficiency are from n and k averaged over the three principal polarisations, whose permittivities are the eigenvalues of the complex tensor. The electronic permittivity is the mean of those eigenvalues in the static limit, and so needn't be the mean index squared.", "Sunlight (AM1.5G) offers 1.6 mA/cm² above the band gap of 3.06 eV, of which a film 500 nm thick on a mirror, with no reflection at its front, absorbs 1.2 by direct transitions. With only the radiative loss of a perfect absorber with that gap, a film's efficiency would be 2.9%."]}, "run_times": {"this_property": ["HSE06 single point with band energies (74 atoms, 18 k-points, bands at 7 k-points): 61 s on 32 vCPUs (Intel Xeon).", "r²SCAN+rVV10 single point with independent-particle optics (74 atoms, 32 k-points, 8-point k-mesh for the optics, 276 bands, k·p interpolation between the k-points): 49 s on 16 vCPUs (Intel Xeon).", "r²SCAN+rVV10 single point with independent-particle optics (74 atoms, 32 k-points, 1 k-point for the optics, 94 empty bands): 39 s on 16 vCPUs (AMD EPYC).", "Together these used 56 vCPU-minutes."]}}